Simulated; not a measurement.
{"formula": "ScIr3", "space_group": "Pm-3m", "property": "phonon-limited electrical resistivity", "method": {"name": "Harmonic phonons and their coupling to the electrons by linear response in r²SCAN, without spin–orbit coupling, and then the Boltzmann equation, whose result our own script scales to the converged plasma energy", "program": "dft", "known_error": "In our tests it gave 0.35 to 1.6 times the measured resistivities of 37 compounds, and typically 0.85 times."}, "notes": ["The mesh of phonons stands for a supercell 12 Å wide. The electrons' smearing of 0.4 eV, with which the phonons were calculated, can hide a weak charge-density wave. For the sums over the Fermi surface, the phonons and their coupling were interpolated onto a much denser mesh.", "The wire is a square one along an edge of the cubic cell, whose walls scatter every electron diffusely. Wires in other directions may differ: in our two tests on cubic metals, they gave up to 7% more in NiAl, and about twice as much in ReO₃.", "In our tests on 20 superconductors, λ in r²SCAN was typically 1.5 times the value inferred from experiment."], "caution": "Some of these results are doubtful; see the notes after them.", "structure": {"cell": {"a": 3.918}, "sites": [["Sc", "1a", 0, 0, 0], ["Ir", "3c", 0, 0.5, 0.5]], "relaxed_in": "r²SCAN", "starting_structure": "a calculated one from the Materials Project"}, "values": {"resistivity_300K_microohm_cm": 21, "resistivity_rise_300K_percent_per_K": 0.35, "resistivity_77K_microohm_cm": 3.7, "resistivity_of_8nm_wire_along_best_of_three_axes_300K_microohm_cm": 30, "current_weighted_mean_free_path_300K_nm": 3.9, "drude_lifetime_300K_fs": 5.7, "electronic_thermal_conductivity_by_wiedemann_franz_300K_W_per_m_K": 35, "plasma_energy_eV": 6.4, "root_mean_square_fermi_speed_1e6_m_per_s": 0.45, "states_of_both_spins_at_fermi_level_per_eV_per_atom": 1.19, "electron_phonon_coupling_lambda": 0.87, "transport_electron_phonon_coupling": 0.89, "phonon_energy_below_which_half_of_the_transport_coupling_lies_meV": 14, "phonon_energy_below_which_half_of_the_resistivity_at_77K_lies_meV": 14}, "ground_state": {"method": "r²SCAN", "program": "dft", "energy_above_hull_meV_per_atom": 6, "magnetic_order": "none"}, "notes_on_the_results": {"notes": ["The density of states is averaged over much less than 0.1 eV, and a mean over that range differs from it.", "In μΩ cm, the resistivity is 1207 times the transport coupling, λ_tr, over the square of the plasma energy in eV, times 0.97 for how fully 300 K excites the phonons, and times 0.83 for the rest: the current favours the states that scatter least, and the bands change within kT of the Fermi level. The rise with temperature and the value at 77 K are by Ziman's formula, which at 77 K lay 10 to 80% above the full Boltzmann equation in our tests.", "The mean free path isn't scaled to the converged plasma energy, and its convergence with the mesh for the Fermi surface wasn't checked. With an eighth of the points on the mesh for the Fermi surface, the resistivity comes out within 1%, and the wire's differs by 2%. The density of states on the mesh for the Fermi surface is 9% above the converged one, so λ is probably about as much too high. The figure that is given for the states at the Fermi level is the converged one, and not the mesh's. There were 2 runs, in which the phonons' mesh, the k-points and the Fermi surface's mesh stood for supercells of the following widths. At 12, 35 and 102 Å, the Fermi surface wasn't well resolved, and λ was 0.89. The run at 12, 35 and 133 Å gave this result. The phonons' own mesh wasn't refined. The phonons were calculated directly at none of the wavevectors that would double the primitive cell, so an instability there could be missed.", "The Fermi level lies on a narrow peak, where the density of states is 28% above its mean over about 0.2 eV either way. The smeared phonons don't feel that peak, and scattering would wash it out, so λ may be too high. Spin fluctuations are left out, and if they are strong here they would add to the resistivity. Spin–orbit coupling is left out, which may matter with Ir."]}, "run_times": {"this_property": ["r²SCAN single point (4 atoms, 128 k-points): 3 s on 4 vCPUs (AMD EPYC 9R45).", "r²SCAN relaxation, 2 runs (4 atoms): 9 s (686 k-points, 4 steps) and 28 s (3,456 k-points, 2 steps) on 4 vCPUs.", "r²SCAN DFPT electron–phonon coupling with its ground state, Boltzmann resistivity and Eliashberg equations (4 atoms, 9×9×9 k-mesh, 3×3×3 q-mesh, 26×26×26 fine k- and q-mesh): 14 min on 16 vCPUs (AMD EPYC).", "r²SCAN DFPT electron–phonon coupling with its ground state, Boltzmann resistivity and Eliashberg equations (4 atoms, 9×9×9 k-mesh, 3×3×3 q-mesh, 34×34×34 fine k- and q-mesh): 12 min on 60 vCPUs (Intel Xeon).", "Together these used 16 vCPU-hours."]}}